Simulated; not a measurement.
{"formula": "Cs3NdPm2S6", "space_group": "C2/m", "property": "band gap", "method": {"name": "HSE06, without phonons or spin–orbit coupling", "program": "our DFT code", "known_error": "In our tests on six semiconductors with 4f electrons in the core, HSE06's gap was narrower than the measured one, mostly an edge of absorption, by 0.35 eV on average and by up to 0.6."}, "notes": ["HSE06's band edges were sought on its k-mesh, at points where the ground state's bands lie at or near their edges, and where its own levels pointed to a narrower gap. So a place that symmetry doesn't fix is usually taken from those bands, and is only rough.", "Real 4f levels can lie within the gap, and absorb light below it.", "Coordinates of k are in the reciprocal axes of the conventional cell.", "The remaining notes are on the crystal's structure and ground state.", "Nd and Pm are calculated as trivalent, with their 4f electrons held in the core, so those moments and levels are left out. Their PAW files are pslibrary's, regenerated with an added f projector that was set by agreement with VASP."], "values": {"band_gap_eV": 2.99, "gap_type": "indirect", "valence_top_at": "Γ", "conduction_bottom_at": "zone-boundary point k = (0, 1, 0)", "least_direct_gap_eV": 3.27, "least_direct_gap_at": "near k = (0.5, 0.39, −0.5)"}, "structure": {"cell": {"a": 7.25, "b": 12.557, "c": 8.405, "beta": 106.7}, "sites": [["Cs", "2a", 0, 0, 0], ["Cs", "4g", 0, 0.3336, 0], ["Nd", "2d", 0, 0.5, 0.5], ["Pm", "4h", 0, 0.1667, 0.5], ["S", "4i", 0.2275, 0, 0.6878], ["S", "8j", 0.2303, 0.3324, 0.688]], "relaxed_in": "r²SCAN+rVV10", "starting_structure": "a calculated one from the Alexandria database"}, "ground_state": {"method": "r²SCAN+rVV10", "program": "our DFT code", "energy_above_hull_meV_per_atom": 3, "band_gap_eV": 2.4, "magnetic_order_without_4f_moments": "none"}, "run_times": {"this_property": ["Our DFT code, HSE06 single point with band energies (12 atoms, 30 k-points, bands at 7 k-points): 6.1 min on 16 vCPUs (Intel Xeon)."]}}